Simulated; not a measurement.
{"material": "amorphous SiO₂/largely crystalline HfO₂ with an oxide layer of Tl, at 3.6×10¹⁴ cations/cm²", "family": "thinner and thicker dipole layers between amorphous silica and largely crystalline hafnia", "design": {"dopant": "Tl", "codopant": null, "share": 50, "cations": 4}, "added_cations_1e14_per_cm2": {"Tl": 3.63}, "method": "Learned potentials made this structure. NEP89 quenched the two films, and PET-MAD relaxed them, and then, with every mass set to 25 u, melted the middle of the stack at 5000 K, held it at 3200 K for 4.5 ps, cooled it to 1400 K in 9 ps and then to 100 K, and relaxed it. r²SCAN at 500 eV (PAW, Γ point, dipole correction) then relaxed it for up to 12 steps, towards 0.12 eV/Å. Atoms tagged 0 stayed where the potentials put them, and those tagged 2 moved as one body. The undoped stacks' and crystalline oxides' values were calculated beforehand in the DFT code, with the same PAW files. A threshold shift is the vacuum step of a blank, which is the same stack with a layer of HfO₂, less this stack's. The blank's layer has as many cations as this one. What HSE06 adds to the blank is taken from a blank with eight. No cell was tested for whether bonds still join the silica to the hafnia.", "check_against_measurements": "At this dose the method failed its check. With La, Al and Y, mean shifts from the blank were 0.165 V off, where predicting no shift gives 0.166, though the three came out in the measured order. From the stack with no layer, which wasn't the check's zero, they were 0.05 V off. The measured values were interpolated or scaled from other doses, and the other elements and quantities are unchecked at this one. No measured shift was compared for Tl.", "limits": "There is no silicon channel, gate metal or fixed charge, and the layer was put at the interface by hand. The potentials have no explicit long-range electrostatics. PET-MAD's energies favour large dipoles more than r²SCAN's do, so it probably exaggerates differences between layers. The slab's free faces can set its gap. The melt's height is fixed by an assumed volume for each oxide, which the added thickness mostly repeats.", "note": "This is one small glass. Its step scatters from glass to glass by 0.6 to 1.2 V, depending on the layer, so only the mean of many is a prediction. A state's shares are as the DFT code divides it among the atoms, and another division would give other shares.", "zero_of_the_shifts": "The blank only adds HfO₂ to HfO₂, which should shift nothing, yet its vacuum step lies 0.21 ± 0.05 V from that of the stack with no layer, for an unknown cause. So the zero of these shifts is unsure by about that much, and those from the blank were mostly more negative than the measured ones.", "threshold_shift_of_all_cells_V": {"mean": -0.675, "standard_error": 0.078, "cells": 127, "mean_from_the_stack_with_no_layer": -0.463}, "r2SCAN": {"vacuum_step_hafnia_less_silica_eV": -0.953, "slab_gap_eV": 3.556, "highest_filled_state_shares": {"Si": 0.0, "O": 0.51, "Hf": 0.05, "Tl": 0.44}, "lowest_empty_state_shares": {"Si": 0.02, "O": 0.42, "Hf": 0.16, "Tl": 0.4}, "threshold_shift_V": -0.2, "largest_force_left_eV_per_angstrom": 0.966, "dopants": {"Tl": {"effective_coordination_number": 5.32, "oxygen_bond_angstrom": 2.783, "share_of_its_oxygens_on_Si": 0.45, "share_of_its_oxygens_on_Hf": 0.6}}, "Si_O_Si_bridges": 47, "oxygens_on_one_Si": 3, "O_O_bonds": 0}, "structure_from_the_learned_potentials": {"cell_angstrom": [10.5, 10.5, 28.0], "elements": "Si O O O O Si O Si O O O O O O O O Si O O O O Si Si O Si Si Si Si O O O O O O O O O Si O O O Si Si O O O Si O Si Si Si Si O O Si O O O O O O O Si Si O O Si Si O Si O O Hf O O O Hf O O Hf O Hf Hf Hf O O O Hf Hf Hf O O O O O O O O O O O Hf O Hf Hf O O O Hf Hf O Hf O Hf O O O O O Hf Hf O O O O O Hf O O O O Hf Hf O Hf O O O O O O O Hf Hf Tl O Tl O Tl Tl", "tags": "111110011001101000000000011101110111111111001001100110110110101100000001212111111121211212121212122122221121111111212222212221112212211122221222111111", "positions_angstrom": [[1.62, 9.481, 11.459], [6.024, 3.472, 11.445], [8.53, 9.76, 12.893], [3.705, 4.069, 13.592], [4.054, 0.391, 10.301], [8.188, 0.898, 6.875], [1.486, 5.811, 5.226], [3.441, 1.18, 11.609], [1.615, 5.821, 9.754], [5.612, 6.841, 7.222], [10.018, 4.666, 8.485], [8.096, 3.354, 9.832], [9.148, 4.639, 13.578], [2.063, 1.444, 7.846], [8.741, 8.828, 10.516], [3.98, 1.221, 5.897], [5.26, 0.381, 6.468], [0.76, 6.857, 7.541], [5.217, 0.581, 8.068], [10.128, 4.132, 5.979], [8.543, 2.496, 7.201], [6.962, 6.324, 8.021], [1.515, 7.2, 6.135], [6.756, 0.891, 6.063], [4.861, 9.972, 9.176], [1.392, 6.58, 11.154], [9.392, 2.455, 10.27], [8.491, 0.816, 12.525], [9.312, 0.175, 5.9], [2.64, 2.646, 11.551], [6.688, 5.789, 14.139], [2.258, 7.991, 11.219], [3.102, 7.544, 6.349], [0.274, 9.269, 12.32], [4.608, 1.521, 12.664], [2.548, 0.007, 12.328], [6.254, 9.435, 9.83], [10.031, 3.353, 13.019], [1.376, 10.322, 10.086], [10.422, 1.851, 9.176], [6.489, 5.389, 9.33], [5.899, 2.514, 12.788], [1.259, 4.335, 5.939], [4.125, 8.691, 8.483], [10.368, 6.995, 11.446], [7.865, 5.227, 7.155], [2.407, 1.551, 6.215], [8.627, 7.319, 13.108], [7.978, 5.811, 13.145], [0.943, 5.465, 8.362], [9.067, 4.085, 7.234], [7.761, 9.14, 9.254], [7.01, 1.332, 12.803], [0.387, 9.993, 7.765], [9.366, 8.381, 11.993], [8.85, 1.11, 10.988], [1.448, 0.438, 5.52], [10.132, 3.371, 11.399], [6.003, 3.13, 14.26], [7.754, 7.709, 8.454], [7.668, 5.426, 11.604], [8.077, 10.421, 8.22], [7.041, 4.41, 10.522], [2.428, 3.894, 12.662], [0.643, 8.482, 5.582], [5.111, 9.277, 6.143], [0.287, 9.986, 6.142], [4.492, 8.036, 7.027], [2.027, 2.975, 5.482], [0.948, 0.635, 8.766], [1.867, 4.512, 7.442], [1.063, 3.515, 13.557], [8.535, 9.689, 21.236], [3.57, 6.115, 15.381], [4.654, 9.682, 22.722], [3.651, 9.74, 19.152], [10.282, 0.959, 18.533], [3.792, 4.174, 16.998], [6.284, 4.594, 16.807], [2.643, 5.981, 17.181], [8.777, 9.711, 19.127], [4.829, 8.018, 18.649], [0.701, 0.928, 22.333], [4.838, 0.888, 18.601], [7.42, 0.94, 20.953], [8.823, 6.172, 19.09], [3.639, 1.17, 17.024], [5.952, 0.935, 22.346], [7.522, 6.245, 17.489], [3.292, 6.173, 21.242], [0.898, 1.36, 16.871], [1.846, 9.675, 22.76], [6.098, 6.162, 18.877], [4.655, 6.177, 22.724], [3.557, 5.96, 19.028], [1.847, 6.173, 22.76], [0.72, 9.631, 18.325], [7.1, 6.189, 22.774], [1.85, 2.674, 22.76], [0.813, 6.427, 18.259], [4.705, 4.433, 20.758], [0.703, 7.926, 22.337], [4.701, 0.93, 20.761], [0.702, 4.426, 22.336], [2.276, 2.656, 17.487], [6.339, 0.844, 16.991], [4.658, 2.685, 22.715], [6.322, 7.974, 17.087], [5.049, 4.819, 14.996], [10.167, 8.021, 18.673], [0.844, 2.753, 18.971], [7.594, 2.646, 17.412], [3.584, 2.689, 19.134], [10.262, 4.503, 18.528], [9.948, 0.94, 20.749], [6.133, 2.692, 18.756], [9.952, 7.934, 20.753], [4.705, 7.925, 20.764], [9.905, 9.689, 22.707], [5.951, 4.435, 22.348], [8.538, 6.189, 21.242], [6.096, 9.696, 18.95], [7.423, 7.937, 20.956], [7.101, 2.686, 22.768], [7.097, 9.686, 22.765], [8.773, 0.918, 17.123], [5.001, 4.394, 18.651], [8.84, 7.959, 17.126], [2.174, 0.925, 20.945], [9.906, 6.183, 22.715], [9.454, 1.862, 13.439], [8.536, 2.69, 21.237], [3.291, 9.676, 21.243], [1.215, 4.376, 16.987], [7.486, 9.68, 17.562], [8.778, 4.451, 17.134], [9.949, 4.437, 20.752], [2.178, 7.924, 20.952], [7.422, 4.442, 20.958], [2.174, 4.425, 20.947], [8.801, 2.686, 19.02], [9.908, 2.685, 22.709], [5.954, 7.933, 22.351], [3.29, 2.677, 21.238], [10.079, 10.139, 15.091], [2.001, 5.426, 12.166], [0.713, 6.198, 14.55], [3.377, 7.859, 17.341], [5.348, 10.326, 14.681], [2.385, 9.743, 16.259]]}, "structure_after_r2SCAN": {"cell_angstrom": [10.5, 10.5, 28.0], "elements": "Si O O O O Si O Si O O O O O O O O Si O O O O Si Si O Si Si Si Si O O O O O O O O O Si O O O Si Si O O O Si O Si Si Si Si O O Si O O O O O O O Si Si O O Si Si O Si O O Hf O O O Hf O O Hf O Hf Hf Hf O O O Hf Hf Hf O O O O O O O O O O O Hf O Hf Hf O O O Hf Hf O Hf O Hf O O O O O Hf Hf O O O O O Hf O O O O Hf Hf O Hf O O O O O O O Hf Hf Tl O Tl O Tl Tl", "tags": "111110011001101000000000011101110111111111001001100110110110101100000001212111111121211212121212122122221121111111212222212221112212211122221222111111", "positions_angstrom": [[1.704, 9.454, 11.405], [5.926, 3.403, 11.197], [8.675, 9.815, 12.967], [3.63, 4.038, 13.634], [4.081, 0.39, 10.301], [8.188, 0.898, 6.875], [1.486, 5.811, 5.226], [3.482, 1.166, 11.623], [1.655, 5.796, 9.733], [5.612, 6.841, 7.222], [10.018, 4.666, 8.485], [8.101, 3.242, 9.78], [9.244, 4.768, 13.533], [2.063, 1.444, 7.846], [8.757, 8.877, 10.49], [3.98, 1.221, 5.897], [5.26, 0.381, 6.468], [0.76, 6.857, 7.541], [5.217, 0.581, 8.068], [10.128, 4.132, 5.979], [8.543, 2.496, 7.201], [6.962, 6.324, 8.021], [1.515, 7.2, 6.135], [6.756, 0.891, 6.063], [4.861, 9.972, 9.176], [1.446, 6.566, 11.129], [9.442, 2.442, 10.263], [8.546, 0.842, 12.526], [9.312, 0.175, 5.9], [2.634, 2.609, 11.531], [6.797, 5.981, 13.915], [2.345, 7.962, 11.176], [3.102, 7.544, 6.349], [0.352, 9.266, 12.236], [4.615, 1.554, 12.674], [2.595, -0.025, 12.311], [6.253, 9.42, 9.822], [10.012, 3.443, 12.959], [1.444, 10.309, 10.046], [10.452, 1.874, 9.137], [6.487, 5.364, 9.283], [5.952, 2.462, 12.569], [1.259, 4.335, 5.939], [4.125, 8.691, 8.483], [10.431, 7.026, 11.385], [7.865, 5.227, 7.155], [2.407, 1.551, 6.215], [8.604, 7.379, 12.908], [8.093, 5.823, 12.968], [0.943, 5.465, 8.362], [9.067, 4.085, 7.234], [7.759, 9.145, 9.242], [7.02, 1.266, 12.451], [0.387, 9.993, 7.765], [9.461, 8.407, 11.91], [9.104, 1.074, 11.038], [1.448, 0.438, 5.52], [10.133, 3.447, 11.345], [6.24, 3.343, 13.859], [7.754, 7.709, 8.454], [7.739, 5.273, 11.502], [8.077, 10.421, 8.22], [7.026, 4.317, 10.41], [2.406, 3.854, 12.625], [0.643, 8.482, 5.582], [5.111, 9.277, 6.143], [0.287, 9.986, 6.142], [4.492, 8.036, 7.027], [2.027, 2.975, 5.482], [0.948, 0.635, 8.766], [1.867, 4.512, 7.442], [1.051, 3.448, 13.509], [9.717, 10.159, 20.922], [3.985, 6.463, 14.945], [5.836, 10.152, 22.408], [4.823, 10.162, 18.82], [11.408, 1.404, 18.212], [4.915, 4.687, 16.653], [7.55, 4.886, 16.75], [3.682, 6.514, 16.947], [9.917, 10.183, 18.789], [6.02, 8.467, 18.316], [1.882, 1.398, 22.019], [6.002, 1.34, 18.301], [8.602, 1.41, 20.638], [9.982, 6.615, 18.789], [4.759, 1.651, 16.781], [7.134, 1.405, 22.032], [8.683, 6.668, 17.21], [4.474, 6.643, 20.928], [2.023, 1.845, 16.555], [3.027, 10.145, 22.446], [7.24, 6.663, 18.582], [5.836, 6.647, 22.409], [4.709, 6.435, 18.729], [3.029, 6.642, 22.446], [1.882, 10.105, 18.031], [8.282, 6.659, 22.46], [3.031, 3.144, 22.445], [1.958, 6.952, 17.932], [5.886, 4.903, 20.444], [1.884, 8.396, 22.023], [5.882, 1.4, 20.447], [1.883, 4.895, 22.022], [3.386, 3.104, 17.23], [7.507, 1.393, 16.789], [5.839, 3.155, 22.401], [7.511, 8.415, 16.686], [5.206, 4.939, 14.579], [11.295, 8.527, 18.361], [1.994, 3.162, 18.714], [8.635, 3.11, 17.167], [4.739, 3.213, 18.821], [11.374, 4.914, 18.25], [11.129, 1.41, 20.435], [7.273, 3.113, 18.618], [11.134, 8.404, 20.439], [5.886, 8.395, 20.45], [11.086, 10.159, 22.393], [7.133, 4.905, 22.034], [9.72, 6.659, 20.927], [7.271, 10.127, 18.585], [8.604, 8.407, 20.642], [8.282, 3.156, 22.454], [8.279, 10.156, 22.451], [9.939, 1.358, 16.779], [6.183, 4.849, 18.362], [10.013, 8.412, 16.803], [3.356, 1.395, 20.631], [11.088, 6.653, 22.4], [9.296, 2.042, 13.432], [9.718, 3.16, 20.923], [4.472, 10.146, 20.929], [2.337, 4.822, 16.765], [8.652, 10.154, 17.192], [10.047, 4.998, 16.745], [11.131, 4.907, 20.438], [3.36, 8.394, 20.638], [8.604, 4.912, 20.643], [3.356, 4.895, 20.632], [9.977, 3.218, 18.688], [11.09, 3.155, 22.395], [7.135, 8.402, 22.036], [4.472, 3.147, 20.924], [11.357, 11.086, 14.667], [2.029, 5.388, 12.13], [1.081, 6.224, 14.776], [4.686, 8.249, 16.887], [6.358, 8.673, 14.034], [3.575, 10.216, 15.919]]}, "run_times": ["melt and quench of 2 cells with the learned potential PET-MAD, 64 runs (150 atoms): 1,851 to 4,333 s each on 4 vCPUs (AMD EPYC, Intel Xeon).", "r²SCAN relaxation, 127 runs (150 atoms): 107 to 1,980 s each on 16 vCPUs (AMD EPYC, Intel Xeon).", "HSE06 single point, 4 runs (150 atoms): 478 to 861 s each on 16 vCPUs (AMD EPYC, Intel Xeon)."]}